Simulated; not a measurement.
{"formula": "CaNiAs2", "space_group": "Cmcm", "property": "optical response and colour of a metal", "method": {"name": "r²SCAN", "program": "dft", "known_error": "In our tests on 21 metals, its reflectance near 633 nm missed the measured one by 4 percentage points in the median, but by 19 to 28 in copper, TiN and AuAl₂, and in an earlier test by 38 in VN."}, "notes": ["The spectrum is that of independent particles, without local fields or spin–orbit coupling. The free electrons' damping isn't calculated, but taken as 0.1 eV. The transitions between bands are smeared by 0.1 eV, and their lifetimes, which would smooth peaks and dips, are left out.", "A reflectance is a flat surface's at normal incidence, and the colour is that of its mirror reflection in daylight. They and ε are means over polarisations. The film is free-standing and has that mean ε, and the sunlight is AM1.5G. The sphere is far smaller than the wavelength, and a value for a range is a mean over photon energy. The dip is the lowest clear local minimum from 390 to 750 nm, and its place is only rough.", "The lowest plasmon is taken as the first energy at which ε₁ rises through zero with an ε₂ under 2, or under 5 if that zero is sharp. The strongest peak of energy loss can lie far higher. Over 8 eV ε₁ often grazes zero, so the plasmon can be many eV wide, and another zero could have counted. Its energy hasn't been tested against measurement."], "structure": {"cell": {"a": 4.216, "b": 15.93, "c": 4.452}, "sites": [["Ca", "4c", 0, 0.1057, 0.25], ["Ni", "4c", 0, 0.3148, 0.25], ["As", "4c", 0, 0.4601, 0.25], ["As", "4c", 0, 0.7461, 0.25]], "relaxed_in": "r²SCAN", "starting_structure": "a calculated one from the Alexandria database"}, "values": {"unscreened_plasma_energy_of_free_electrons_eV": 4.47, "least_unscreened_plasma_energy_over_polarisations_eV": 2.61, "polarisation_of_plasmon_and_onset": "along c", "lowest_plasmon_eV": 16.29, "interband_onset_eV": null, "reflectance_percent": {"450 nm": 40, "550 nm": 45, "633 nm": 51, "650 nm": 53}, "permittivity_at_633_nm": {"ε1": -1.8, "ε2": 11}, "dip_in_reflectance": {"wavelength_nm": 390, "reflectance_percent": 38}, "interband_ε2": {"0.5 eV": 75, "0.75 eV": 38, "1 eV": 24, "1.25 eV": 16, "1.5 eV": 13, "2 eV": 11, "3 eV": 9.0, "5 eV": 8.2}, "plasmonic_quality_−ε1/ε2_at_633_nm": 0.16, "colour_CIELAB": {"L*": 73, "a*": 3, "b*": 7, "C*": 7}, "sunlight_absorbed_by_an_opaque_piece_percent": 44, "daylight_through_a_10_nm_film_percent": 39, "width_of_hyperbolic_range_eV": 0.0, "absorption_of_a_small_sphere_in_water_um2_per_um3": {"400 to 700 nm": 20, "700 to 1350 nm": 7.2}, "mean_interband_ε2_from_800_to_2500_nm": 29}, "ground_state": {"method": "r²SCAN", "program": "dft", "energy_above_hull_meV_per_atom": 38, "magnetic_order": "none"}, "notes_on_the_results": {"notes": ["The free electrons' plasma energy is 4.47 eV (4.4 along a, 2.6 along b and 5.8 along c). The plasmon is given for light polarised along c, where the crystal conducts best. That polarisation's ε₁ first rises through zero at 3.59 eV, but with an ε₂ of 9.1 that is too damped to count as a plasmon. The lowest zero that is sharp, or has little loss, is the plasmon at 16.29 eV.", "For light polarised along c, the ε₂ of the transitions between bands is already over 1 at 0.3 eV, the lowest energy that is looked at, so no onset is given. A clear window, in which it stays under 1 just above the plasmon, is looked for only where the plasmon lies under 5 eV.", "At 633 nm, by axis, ε is −0.57 + 6.5i along a, 7.3 + 16i along b and −12 + 11i along c. Depending on the polarisation, it reflects 37% along a, 45% along b and 72% along c, a contrast of 34 points by the unrounded values.", "The absorption of a small sphere of it in water has no strong, clear peak between 0.5 and 5 eV, but rises to 57 μm² per μm³ by 5 eV. The sphere's plasmon needs ε₁ near −3.5 and a small ε₂.", "From 0.85 eV to 3.58 eV, ε₁ is negative for one polarisation and positive for another, and that is the widest of several such stretches. But to count as hyperbolic it has to be larger in size than ε₂ in both, and no such range is 0.05 eV wide. Within that stretch it comes nearest at 1.60 eV, where ε is −4.1 + 8.3i along a, 9.7 + 15i along b and −19 + 18i along c."]}, "run_times": {"this_property": ["r²SCAN single point with independent-particle optics (8 atoms, 400 k-points, 100-point k-mesh for the optics, 124 bands, k·p interpolation between the k-points): 1.9 min on 4 vCPUs (AMD EPYC)."]}}